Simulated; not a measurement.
{"formula": "Pb2YSbO6", "space_group": "C2/m", "property": "electric field gradients and quadrupole couplings", "method": {"name": "r²SCAN", "program": "dft", "known_error": "In our tests on 74 crystals, 83 quadrupole couplings of various elements lay typically 10% from the measured ones, and within 25% four times in five, though small ones can be far off."}, "notes": ["The gradients are for atoms at rest. Vzz is the tensor's principal value of largest size. A coupling is the size of eQVzz/h, for the isotope's tabulated quadrupole moment Q (Stone, IAEA, INDC(NDS)-0833, 2021). A site's number counts its element's sites in the structure's order.", "Spin–orbit coupling is left out, which can move the gradients at and beside Pb and Sb. In our tests it moved some heavy elements' by next to nothing, and Bi's in Bi₂Se₃ by over half.", "We haven't compared a gradient at Pb with measurement, so the known error doesn't cover it.", "The remaining notes are on the crystal's structure and ground state.", "A real form can lie above another if it is made at high pressure or temperature. DFT can also misrank two forms, as r²SCAN puts rutile above anatase, and hcp Co above bcc.", "The gap in r²SCAN is typically 20 to 30% too narrow, by our tests.", "With spin–orbit coupling a gap in r²SCAN is usually too narrow, so it needn't be nearer the real one than the gap without."], "values": {"sites": {"Pb": {"Vzz_1e21_V_per_m2": -5.59, "asymmetry": 0.71}, "Y": {"Vzz_1e21_V_per_m2": -3.62, "asymmetry": 0.71}, "Sb": {"Vzz_1e21_V_per_m2": -4.73, "asymmetry": 0.18, "Vzz_axis": "towards a neighbouring O", "isotope": "121Sb", "quadrupole_coupling_size_MHz": 62.1, "highest_NQR_line_MHz": 18.5}, "O1": {"Vzz_1e21_V_per_m2": 7.02, "asymmetry": 0.15, "isotope": "17O", "quadrupole_coupling_size_MHz": 4.35, "highest_NQR_line_MHz": 1.3}, "O2": {"Vzz_1e21_V_per_m2": 5.62, "asymmetry": 0.37, "isotope": "17O", "quadrupole_coupling_size_MHz": 3.48, "highest_NQR_line_MHz": 1.02}}}, "structure": {"cell": {"a": 10.034, "b": 5.853, "c": 5.955, "beta": 124.88}, "sites": [["Pb", "4i", 0.2452, 0, 0.7221], ["Y", "2a", 0, 0, 0], ["Sb", "2d", 0, 0.5, 0.5], ["O", "4i", 0.267, 0, 0.1945], ["O", "8j", 0.0478, 0.2604, 0.3161]], "relaxed_in": "r²SCAN", "starting_structure": "a calculated one from the Materials Project"}, "ground_state": {"method": "r²SCAN", "program": "dft", "energy_above_hull_meV_per_atom": 21, "magnetic_order": "none"}, "notes_on_the_results": {"notes": ["By Löwdin's projections, Sb's p orbital along the axis of Vzz holds 0.60 electrons, and the two across it 0.60 each on average. These counts move charge from anions to cations, so they compare only between sites with like neighbours, and to about 0.03 electron. In our tests an imbalance of under 0.2 electron followed the gradient poorly.", "The remaining notes are on the crystal's structure and ground state.", "Another structure of this formula, a measured one (COD 4338415) in space group C2/c, lies 9 meV per atom below the crystal."]}, "run_times": {"this_property": ["r²SCAN single point with electric field gradients (10 atoms, 294 k-points): 16 s on 4 vCPUs (AMD EPYC).", "r²SCAN single point (10 atoms, 294 k-points): 18 s on 4 vCPUs (AMD EPYC).", "Together these used 2.3 vCPU-minutes."]}}